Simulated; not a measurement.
{"title": "A matched pair for the selective deposition of Mo: MoO₂Cl₂, with aniline as the inhibitor, on Mo(110) and on chlorinated HfO₂", "precursor": "MoO₂Cl₂ [dichlorodioxomolybdenum]", "inhibitor": "aniline", "co-reactant": "H₂ [hydrogen]", "series": ["Selective deposition: MoO₂Cl₂ [dichlorodioxomolybdenum], after aniline, on two surfaces. The first is bare Mo(110), and the second is each member in turn"], "method": "Plane-wave PAW DFT, on periodic slabs. Learned potentials quenched any glass and proposed the poses and paths, and r²SCAN+rVV10 refined the lowest, so it gives the structures, bond lengths and charges. The other functionals' energies are single points on those structures, with hybrids only where the slab has a gap. A lower pose or path may exist, and only a few sorts of first reaction were searched. On a layer those were up to three sorts at what is left of the surface, and one attack on the inhibitor.", "known_errors": "Such calculations failed our test of whether they predict a measured selectivity. A kinetic rule, which we fixed beforehand, turned their energies into a call of growth on one surface, on the other, or with no selectivity. It was right for 22 of 50 published cases (44%), where always saying “no selectivity” is right for 25. Of the 25 selective cases it got 6 and had 3 backwards, and it called 9 of the other 25 selective. Where all the functionals agreed it was right for 19 of 38. On 24 further cases it got 11, as does that same guess. This tests the slabs, the energies and that rule together, and says nothing of any one energy's accuracy. The simpler comparisons of rates that are given here weren't tested themselves, and neither they nor the methods' agreement should be read as a forecast of whether or where a film grows. Each surface is one small, ideal patch, which is taken to stay as it is. A rate is that of the most reactive site that was found, however scarce, so a face with few such sites can seem as reactive as one with many. Steps, grain boundaries, dirt, later reactions, the precursor's decomposition in the gas and the growth of nuclei are left out, so a ratio of first steps' rates isn't a film's selectivity. This method's transition states missed our check against measurements: r²SCAN+rVV10 put 18 of 19, mostly of small molecules on silicon and metals, lower against the gas than experiments do, and was off by 0.38 eV on average (76% of their mean size, or 3.7 decades in a rate at 250 °C), and rev-vdW-DF2 by 0.30 eV (59%). A second check judged r²SCAN+rVV10's mean errors by pass marks that we fixed beforehand. Its measurements are mostly of small molecules, and its desorptions mostly of weakly bound ones, near 200 K. The 55 free-energy barriers to desorption from metals were 22% off, mostly too high, which passes, but is no better than guessing one value for all (rev-vdW-DF2 was 30% off, mostly too low, and misses). Without Au and Ag r²SCAN+rVV10's error is 32%, which would miss. The 31 on bare oxides and graphite were 18% off, which passes (rev-vdW-DF2 was 29% off, and misses). The 20 prefactors of desorption were 1.5 decades off, mostly too high, which only just passes, but is no better than guessing one value for all. The 16 free-energy barriers to a first reaction on metals were 26% off, mostly too low, which misses (rev-vdW-DF2 was 26% off, mostly too low, and misses). The 14 free-energy barriers to a layer's decomposition on metals were 51% off, mostly too high, which misses, and is no better than guessing one value for all (rev-vdW-DF2 was 50% off, and misses). The worst was four times too high, in a perfect layer that left its fragments no free site, and 3 more layers gave no value. The 10 chances that a precursor reacts at a collision were 4.2 decades off, too high in 8, which misses, and is no better than guessing one value for all (rev-vdW-DF2 was 4.0 decades off, too high in 8, and misses). About half of those references are our estimates from the dose that saturates a face, whereas the calculation is for its best site. The 12 chances that H₂ or CH₄ reacts at a collision with a metal were 1.6 decades off, too high in 12, which passes (rev-vdW-DF2 was 1.0 decades off, too high in 10, and passes). The 43 full layers' densities were 27% off, which misses. On metals the outcome was right for 42 of 43 molecules that react on heating, and 18 of 27 that leave whole, which misses. Another 5 of its slowest cases hadn't ended. No rate was checked for a precursor of Mo, Ru or Hf, on a native oxide, or for any precursor on a layer.", "definitions": "Energies are electronic ones, in eV, with no zero-point term. A binding energy, a top and a reaction energy count from the surface and the molecule apart, and are negative where they lie lower. A reaction's top is its highest saddle, or what stands in for one, and its products may lie higher still. Its barrier is that top above the whole molecule's bound state, as it's given. No barrier was searched between that state and the gas or a path's start, so the desorption barrier is taken as the binding's size. A reaction's values are those of the site where its path was followed, and its product may lie lower at another. A table of the fastest reaction's rates takes each method's own fastest at each temperature. But on a layer each reaction's way in from the gas was followed too, and gives the top where it's the harder step. A layer's loss counts from the intact layer, with any co-reactant apart. It's that of one of the better-held molecules, so a weaker one may go sooner, and the last ones later. A method that has no value for it is given r²SCAN+rVV10's in the fates. Those and the uptakes are a freshly dosed layer's, before any co-reactant. A star marks what is bound to the surface, and ·H a molecule or ligand that has taken up a hydrogen.", "rates": {"about": "Rates are by transition-state theory, from each named method's energies on r²SCAN+rVV10's structures, with a value for each temperature. The spread is the range of the methods' logarithms. rev-vdW-DF2 and optB88-vdW are close kin, so their agreement shows little. Gases are ideal, with their translation, rigid rotation, symmetry number and spin. Calculated vibrations are r²SCAN+rVV10's harmonic ones, of the whole molecule and of the surface's light atoms that it engages. A small imaginary one counts as real, and any under 50 cm⁻¹ is raised to that. Vibrations from the clean face are r²SCAN+rVV10's harmonic ones for the same sort of state without the inhibitor, so they leave out any entropy that crowding takes. Estimated vibrations come from a rule of ours, which turns a gas's rigid motions into soft vibrations and is fitted to calculated ones, so their prefactors are only typical ones. On 919 calculated states, most of them outside that fit, it misses the free energy's thermal part by 12% on average (about 13-fold in a rate at 280 °C), and by far more with bulky ligands, so it's shifted to match a like calculated state where there is one. Every site is taken to cover 0.2 nm², to match the calculated one, to ignore its neighbours and to trap each molecule that strikes it while it's empty. Desorption follows from that by detailed balance. “At once” marks a constant over kT/h, about 10¹³ s⁻¹, where this theory fails and no spread is given. A reaction's rate is how fast an unreacted site is converted for good, if that were its only reaction. A product can fall back until its by-product leaves, or until a further step uses it up, which is assumed to take a second. Only the time that a site spends unreacted is counted, so a rate can exceed that step's. A reaction with no barrier, whose product lies below the bound molecule, is taken straight from the gas, with no wait as that molecule, so its rate is an upper limit. A layer's group that leaves as a molecule counts as lost only once it's in the gas. An H atom that splits off an arriving molecule on a metal is assumed not to return. The rate includes the wait for a molecule, so it can't exceed the collisions, and methods that all reach that limit may still differ on the barrier. Tunnelling, other conformers and a weakly bound molecule's free gliding are left out, so the spread isn't the whole error. These are single steps on an ideal face, and not rates of growth.", "celsius": [250, 400, 550], "pressures_Pa": {"precursor": 10, "inhibitor": 100, "co-reactant": 100}}, "surfaces": {"Mo(110)": {"is": "bare Mo(110)", "work_function_eV": {"r²SCAN+rVV10": 4.74}}, "chlorinated HfO₂": {"is": "chlorinated monoclinic HfO₂(-111), with 2.3 terminal Cl and 6.9 bridging Cl per nm²", "note": "Its Cl are crowded, as close as about 3 Å, so taking one off also releases strain.", "slab's_band_edges_from_the_vacuum_eV": {"r²SCAN+rVV10": {"highest_filled": -7.85, "lowest_empty": -4.2}, "HSE06-D3(BJ)": {"highest_filled": -8.45, "lowest_empty": -3.81}}}}, "precursor_on_the_clean_surfaces": {"Mo(110)": {"cell": "1.12 nm², 64 atoms before the gas, 3×3 k-points and 540 eV", "doubts": ["Some of these results are doubtful; see the notes after them."], "whole_molecule": {"held_by": "4 bonds between its Mo and the face's Mo, 4 bonds between its O and the face's Mo and 5 bonds between its Cl and the face's Mo", "shortest_distances_Å": {"its Mo to the face's Mo": 2.39, "its O to the face's Mo": 1.91, "its Cl to the face's Mo": 2.51}, "its_most_stretched_bond": "Mo–Cl, by 27%", "bader_charge_of_the_bound_molecule_e": -2.42, "binding_energy_eV": {"r²SCAN+rVV10": -5.06, "rev-vdW-DF2": -4.54, "optB88-vdW": -4.52, "spread": "0.54 eV (11%)"}, "vibrations": "calculated", "desorption": {"log10_prefactor_per_second_at_400_C": 17.6, "log10_rate_constant_per_second": {"r²SCAN+rVV10": [-30.1, -19.5, -12.7], "rev-vdW-DF2": [-25.1, -15.5, -9.5], "optB88-vdW": [-24.9, -15.4, -9.4], "spread": [5.2, 4.1, 3.3]}}}, "fastest_reaction_by_r²SCAN+rVV10_at_400_C": {"equation": "MoO₂Cl₂ → MoO₂Cl* + Cl*", "doubts": ["Some of these results are doubtful; see the notes after them."], "sort": "scission of its Mo–Cl bond", "bader_charge_of_the_gas's_atoms_at_its_end_e": -2.71, "reaction_energy_eV": {"r²SCAN+rVV10": -5.98, "rev-vdW-DF2": -5.35, "optB88-vdW": -5.3, "spread": "0.68 eV (11%)"}, "vibrations": "calculated", "notes_on_the_results": {"doubts": ["No barrier was found on the path to its product, so its rate is an upper limit.", "Its reaction energy is that of a lower form of the product, to which no way was calculated."]}}, "log10_rate_of_the_fastest_reaction_per_site_per_second": {"r²SCAN+rVV10": [4.2, 4.2, 4.1], "rev-vdW-DF2": [4.2, 4.2, 4.1], "optB88-vdW": [4.2, 4.2, 4.1], "spread": [0.0, 0.0, 0.0]}, "other_reactions": [{"equation": "MoO₂Cl₂ → MoOCl* + O* + Cl*, in which further bonds part too", "doubts": ["Some of these results are doubtful; see the notes after them."], "r²SCAN+rVV10": {"reaction_energy_eV": -6.15}, "notes_on_the_results": {"doubts": ["Another proposed path, which might be lower, came to nothing in DFT.", "One of its bonds parts where no saddle was located, so its saddle is that of another stage.", "Bonds other than its own changed too, and the energies include that."]}}], "notes_on_the_results": {"doubts": ["The bound molecule has a bond far longer than in the gas (Mo–Cl, by 27%), so it's only loosely called whole.", "The single point of the bound molecule has a force of 0.18 eV/Å, where the run that made its structure had 0.02. That run had no spin, and the single point has moments."]}}, "chlorinated HfO₂": {"cell": "1.31 nm², 120 atoms before the gas, 1×1 k-points and 540 eV", "whole_molecule": {"held_by": "no bond or hydrogen bond, going by distances", "shortest_distances_Å": {"its Mo to the face's Cl": 3.36}, "bader_charge_of_the_bound_molecule_e": -0.01, "binding_energy_eV": {"r²SCAN+rVV10": -0.47, "rev-vdW-DF2": -0.38, "optB88-vdW": -0.53, "HSE06-D3(BJ)": -0.66, "ωB97M-V": -0.52, "spread": "0.28 eV (60%)"}, "vibrations": "calculated", "desorption": {"log10_rate_constant_per_second": {"r²SCAN+rVV10": ["at once", "at once", "at once"], "rev-vdW-DF2": ["at once", "at once", "at once"], "optB88-vdW": [12.5, "at once", "at once"], "HSE06-D3(BJ)": [11.3, 12.4, 13.1], "ωB97M-V": [12.6, "at once", "at once"]}}}, "fastest_reaction_by_r²SCAN+rVV10_at_400_C": {"equation": "Cl* + MoO₂Cl₂ → MoO₂Cl₃*, bound by one of its O in the place of that Cl", "doubts": ["Some of these results are doubtful; see the notes after them."], "sort": "insertion of its Mo=O into the face's bond to Cl", "lengths_at_its_top_Å": {"Cl–Hf, parting": 2.62, "Mo–Cl, forming": 2.75, "O–Hf, forming": 2.85}, "bader_charge_of_the_gas's_atoms_at_its_end_e": -0.26, "barrier_eV": {"r²SCAN+rVV10": 0.61, "rev-vdW-DF2": 0.66, "optB88-vdW": 0.66, "HSE06-D3(BJ)": 0.61, "ωB97M-V": 0.65, "spread": "0.05 eV (8%)"}, "top_eV": {"r²SCAN+rVV10": 0.13, "rev-vdW-DF2": 0.28, "optB88-vdW": 0.14, "HSE06-D3(BJ)": -0.05, "ωB97M-V": 0.13, "spread": "0.33 eV (254%)"}, "reaction_energy_eV": {"r²SCAN+rVV10": -0.45, "rev-vdW-DF2": -0.34, "optB88-vdW": -0.51, "HSE06-D3(BJ)": -0.6, "ωB97M-V": -0.32, "spread": "0.28 eV (62%)"}, "vibrations": "calculated", "log10_prefactor_per_second_at_400_C": 11.4, "notes_on_the_results": {"doubts": ["By r²SCAN+rVV10 at 400 °C its product mostly falls back, so its rate rests on the assumed further step, and would be higher if that is quicker."]}}, "log10_rate_of_the_fastest_reaction_per_site_per_second": {"r²SCAN+rVV10": [-9.9, -10.6, -11.1], "rev-vdW-DF2": [-11.0, -11.5, -11.8], "optB88-vdW": [-9.3, -10.2, -10.7], "HSE06-D3(BJ)": [-8.4, -9.5, -10.1], "ωB97M-V": [-11.1, -11.6, -11.8], "spread": [2.7, 2.1, 1.7]}}}, "inhibitor_on_the_clean_surfaces": {"Mo(110)": {"cell": "1.12 nm², 64 atoms before the gas, 3×3 k-points and 510 eV", "whole_molecule": {"held_by": "10 bonds between its C and the face's Mo and 1 bond between its N and the face's Mo", "shortest_distances_Å": {"its C to the face's Mo": 2.2, "its N to the face's Mo": 2.3}, "its_most_stretched_bond": "C–C, by 5%", "bader_charge_of_the_bound_molecule_e": -0.97, "binding_energy_eV": {"r²SCAN+rVV10": -3.47, "rev-vdW-DF2": -3.16, "optB88-vdW": -2.94, "spread": "0.53 eV (15%)"}, "vibrations": "calculated", "desorption": {"log10_prefactor_per_second_at_400_C": 18.8, "log10_rate_constant_per_second": {"r²SCAN+rVV10": [-14.3, -6.9, -2.2], "rev-vdW-DF2": [-11.3, -4.6, -0.3], "optB88-vdW": [-9.2, -2.9, 1.0], "spread": [5.1, 4.0, 3.2]}}}, "fastest_reaction_by_r²SCAN+rVV10_at_400_C": {"equation": "aniline → NHPh* + H*, by N–H scission", "doubts": ["Some of these results are doubtful; see the notes after them."], "sort": "scission of its N–H bond", "lengths_at_its_top_Å": {"N–H, parting": 1.4}, "bader_charge_of_the_gas's_atoms_at_its_end_e": -1.69, "barrier_eV": {"r²SCAN+rVV10": 0.92, "rev-vdW-DF2": 0.9, "optB88-vdW": 0.92, "spread": "0.02 eV (2%)"}, "top_eV": {"r²SCAN+rVV10": -2.55, "rev-vdW-DF2": -2.26, "optB88-vdW": -2.02, "spread": "0.53 eV (21%)"}, "reaction_energy_eV": {"r²SCAN+rVV10": -3.72, "rev-vdW-DF2": -3.34, "optB88-vdW": -3.16, "spread": "0.56 eV (15%)"}, "vibrations": "calculated", "log10_prefactor_per_second_at_400_C": 13.5, "notes_on_the_results": {"doubts": ["By r²SCAN+rVV10 at 400 °C its H could return within a second, so its rate holds only if that H is carried off.", "Its reaction energy is that of a lower form of the product, to which no way was calculated."]}}, "log10_rate_of_the_fastest_reaction_per_site_per_second": {"r²SCAN+rVV10": [5.3, 5.3, 5.3], "rev-vdW-DF2": [5.3, 5.3, 5.3], "optB88-vdW": [5.3, 5.3, 5.3], "spread": [0.0, 0.0, 0.0]}, "other_reactions": [{"equation": "aniline → C₆H₆N* + H*, by C–H scission", "r²SCAN+rVV10": {"reaction_energy_eV": -3.48}}]}, "chlorinated HfO₂": {"cell": "1.31 nm², 120 atoms before the gas, 1×1 k-points and 540 eV", "whole_molecule": {"held_by": "no bond or hydrogen bond, going by distances", "shortest_distances_Å": {"its N to the face's Hf": 3.46}, "bader_charge_of_the_bound_molecule_e": 0.07, "binding_energy_eV": {"r²SCAN+rVV10": -0.66, "rev-vdW-DF2": -0.6, "optB88-vdW": -0.76, "HSE06-D3(BJ)": -0.76, "ωB97M-V": -0.73, "spread": "0.16 eV (24%)"}, "vibrations": "calculated", "desorption": {"log10_prefactor_per_second_at_400_C": 16.9, "log10_rate_constant_per_second": {"r²SCAN+rVV10": [11.9, 13.0, "at once"], "rev-vdW-DF2": [12.5, "at once", "at once"], "optB88-vdW": [11.0, 12.3, 13.1], "HSE06-D3(BJ)": [11.0, 12.3, 13.1], "ωB97M-V": [11.2, 12.5, "at once"], "spread": [1.5, null, null]}}}, "fastest_reaction_by_r²SCAN+rVV10_at_400_C": {"equation": "Cl* + aniline → NHPh* + HCl", "doubts": ["Some of these results are doubtful; see the notes after them."], "sort": "condensation of its N–H with the face's Cl", "lengths_at_its_top_Å": {"H–N, parting": 1.07, "H–Cl, forming": 1.83, "N–Hf, forming": 2.38}, "barrier_eV": {"r²SCAN+rVV10": 1.52, "rev-vdW-DF2": 1.5, "optB88-vdW": 1.54, "HSE06-D3(BJ)": 1.44, "ωB97M-V": 1.54, "spread": "0.10 eV (7%)"}, "top_eV": {"r²SCAN+rVV10": 0.86, "rev-vdW-DF2": 0.91, "optB88-vdW": 0.79, "HSE06-D3(BJ)": 0.69, "ωB97M-V": 0.81, "spread": "0.22 eV (26%)"}, "reaction_energy_with_the_by_product_in_the_gas_eV": {"r²SCAN+rVV10": 0.86, "rev-vdW-DF2": 0.81, "optB88-vdW": 0.7, "HSE06-D3(BJ)": 0.78, "ωB97M-V": 0.79, "spread": "0.16 eV (19%)"}, "desorption_barrier_of_the_by_product_eV": {"r²SCAN+rVV10": 0.24, "rev-vdW-DF2": 0.2, "optB88-vdW": 0.26, "HSE06-D3(BJ)": 0.27, "ωB97M-V": 0.24, "spread": "0.07 eV (29%)"}, "vibrations": "calculated", "log10_prefactor_per_second_at_400_C": 11.3, "notes_on_the_results": {"doubts": ["Its saddle is very loose, or another motion's.", "A path with a saddle 0.12 eV lower was passed over, for its poorer product or its other stages."]}}, "log10_rate_of_the_fastest_reaction_per_site_per_second": {"r²SCAN+rVV10": [-9.6, -7.6, -6.3], "rev-vdW-DF2": [-10.0, -7.9, -6.5], "optB88-vdW": [-8.9, -7.0, -5.8], "HSE06-D3(BJ)": [-7.9, -6.3, -5.2], "ωB97M-V": [-9.1, -7.2, -5.9], "spread": [2.1, 1.6, 1.3]}}}, "inhibitor_layers": {"Mo(110)": {"form": "a layer of C₆H₆N from aniline, held by N–Mo and C–Mo bonds (aniline → C₆H₆N* + ½ H₂)", "molecules_in_the_cell": 4, "molecules_per_nm2": 2.6, "height_Å": 2.8, "bonds_to_the_face": {"N–Mo": {"for_each_molecule": 2.2, "mean_Å": 2.29}, "C–Mo": {"for_each_molecule": 9.5, "mean_Å": 2.43}}, "share_of_the_face_hidden_from_above": 0.93, "widest_opening_from_above_Å": 1.1, "widest_opening_with_one_missing_Å": 4.7, "energy_of_adding_the_first_eV": {"r²SCAN+rVV10": -3.3, "rev-vdW-DF2": -3.06, "optB88-vdW": -2.84, "spread": "0.46 eV (14%)"}, "loss_by_H₂": {"equation": "C₆H₆N* + H₂ → aniline + H*", "doubts": ["Some of these results are doubtful; see the notes after them."], "top_eV": {"r²SCAN+rVV10": 1.12, "rev-vdW-DF2": 1.14, "optB88-vdW": 1.23, "spread": "0.11 eV (10%)"}, "note": "In r²SCAN+rVV10 its top is crossed far faster than this, and the rate is set by the escape of what leaves.", "reaction_energy_with_the_by_product_adsorbed_eV": {"r²SCAN+rVV10": -0.27, "rev-vdW-DF2": -0.11, "optB88-vdW": -0.04, "spread": "0.23 eV (85%)"}, "reaction_energy_with_the_by_product_in_the_gas_eV": {"r²SCAN+rVV10": 2.42, "rev-vdW-DF2": 2.2, "optB88-vdW": 2.02, "spread": "0.40 eV (17%)"}, "the_same_with_the_product_settled_to_a_lower_form_which_the_rates_do_not_use_eV": {"r²SCAN+rVV10": 2.03, "rev-vdW-DF2": 1.83, "optB88-vdW": 1.66, "spread": "0.37 eV (18%)"}, "vibrations": "calculated", "notes_on_the_results": {"doubts": ["A stretch of its way has no located saddle, and a higher one may lie there.", "One of its bonds parts where no saddle was located, so its saddle is that of another stage.", "The layer is crowded, in that its weakest molecule gains 0.5 eV less than a lone one in r²SCAN+rVV10. Any one molecule's loss can relieve that, so a fast loss may only thin the layer."]}}}, "chlorinated HfO₂": {"no_layer": "No layer was built, since by r²SCAN+rVV10 the whole molecule leaves within a second even at 100 °C, and no reaction that was found would leave a lasting product within an hour at 1 kPa and up to 400 °C."}}, "precursor_on_a_full_layer": {"Mo(110)": {"cell": "1.54 nm², with 140 atoms in the slab and its layer, 2×2 k-points and a cutoff of 540 eV", "doubts": ["Some of these results are doubtful; see the notes after them."], "whole_molecule": {"held_by": "the charge that it has traded with the surface, with hydrogen bonding of its O to an inhibitor's H", "shortest_distances_Å": {"its O to an inhibitor's H": 1.97}, "height_of_its_Mo_above_the_undisturbed_layer's_highest_heavy_atom_Å": 2.9, "bader_charge_of_the_bound_molecule_e": -0.64, "binding_energy_eV": {"r²SCAN+rVV10": -1.15, "rev-vdW-DF2": -0.97, "optB88-vdW": -1.16, "spread": "0.19 eV (17%)"}, "vibrations": "estimated", "desorption": {"log10_prefactor_per_second_at_400_C": 16.4, "log10_rate_constant_per_second": {"r²SCAN+rVV10": [6.7, 8.9, 10.3], "rev-vdW-DF2": [8.4, 10.2, 11.3], "optB88-vdW": [6.6, 8.8, 10.2], "spread": [1.8, 1.4, 1.1]}}}, "fastest_reaction_by_r²SCAN+rVV10_at_400_C": {"equation": "[C₆H₅N]H* + MoO₂Cl₂ → [C₆H₅N]MoO₂Cl* + HCl, where the inhibitor's group is in square brackets", "sort": "an attack at the inhibitor's own N–H", "lengths_at_its_top_Å": {"N–H, parting": 1.59, "H–Cl, forming": 1.43, "Mo–N, forming": 1.98}, "barrier_eV": {"r²SCAN+rVV10": 1.6, "rev-vdW-DF2": 1.59, "optB88-vdW": 1.64, "spread": "0.05 eV (3%)"}, "top_eV": {"r²SCAN+rVV10": 0.45, "rev-vdW-DF2": 0.62, "optB88-vdW": 0.48, "spread": "0.17 eV (38%)"}, "reaction_energy_with_the_by_product_in_the_gas_eV": {"r²SCAN+rVV10": 0.08, "rev-vdW-DF2": 0.19, "optB88-vdW": 0.11, "spread": "0.11 eV"}, "desorption_barrier_of_the_by_product_eV": {"r²SCAN+rVV10": 0.6, "rev-vdW-DF2": 0.52, "optB88-vdW": 0.55, "spread": "0.08 eV (13%)"}, "vibrations": "estimated", "log10_prefactor_per_second_at_400_C": 11.5}, "log10_rate_of_the_fastest_reaction_per_site_per_second": {"r²SCAN+rVV10": [-3.3, -5.0, -4.3], "rev-vdW-DF2": [-7.8, -6.3, -5.3], "optB88-vdW": [-6.5, -5.3, -4.5], "spread": [4.5, 1.3, 1.0]}, "other_reactions": [{"equation": "MoO₂Cl₂ → MoOCl₂* + O*", "doubts": ["Some of these results are doubtful; see the notes after them."], "r²SCAN+rVV10": {"top_eV": -1.02, "reaction_energy_eV": -1.22}, "notes_on_the_results": {"doubts": ["At 400 °C its product mostly falls back.", "The search moved inhibitors by up to 1.8 Å across the face, and the energies include that. No barrier to those moves was calculated, so the layer may block more than this shows."]}}], "notes_on_the_results": {"doubts": ["The bound precursor is partly or wholly an ion, with no bond to the face or the layer. Such ions repel, so this binding holds only for about one to a cell, and doesn't show that they would fill the sites. No hybrid checked that transfer of charge, which semilocal functionals tend to overstate."]}}}, "precursor_on_a_layer_with_one_molecule_missing": {"Mo(110)": {"cell": "1.54 nm², with 127 atoms in the slab and its layer, 2×2 k-points and a cutoff of 540 eV", "not_searched": ["No further reaction was searched, since in the learned potential the precursor reacts freely with the face itself."], "whole_molecule": {"held_by": "bonding of its Mo to the face's Mo, bonding of its O to the face's Mo and bonding of its Cl to the face's Mo", "shortest_distances_Å": {"its Mo to the face's Mo": 2.38, "its O to the face's Mo": 2.07}, "height_of_its_Mo_above_the_undisturbed_layer's_highest_heavy_atom_Å": -0.3, "bader_charge_of_the_bound_molecule_e": -2.29, "binding_energy_eV": {"r²SCAN+rVV10": -5.66, "rev-vdW-DF2": -5.1, "optB88-vdW": -5.16, "spread": "0.56 eV (10%)"}, "vibrations": "estimated", "desorption": {"log10_prefactor_per_second_at_400_C": 18.2, "log10_rate_constant_per_second": {"r²SCAN+rVV10": [-35.3, -23.4, -15.8], "rev-vdW-DF2": [-29.9, -19.2, -12.4], "optB88-vdW": [-30.5, -19.6, -12.8], "spread": [5.4, 4.2, 3.4]}}}, "fastest_reaction_by_r²SCAN+rVV10_at_400_C": {"equation": "MoO₂Cl₂ → MoO₂Cl* + Cl*", "doubts": ["Some of these results are doubtful; see the notes after them."], "sort": "scission of its Mo–Cl bond", "lengths_at_its_top_Å": {"Mo–Cl, parting": 2.71}, "barrier_eV": {"r²SCAN+rVV10": 0.11, "rev-vdW-DF2": 0.15, "optB88-vdW": 0.15, "spread": "0.04 eV (36%)"}, "top_eV": {"r²SCAN+rVV10": -5.55, "rev-vdW-DF2": -4.96, "optB88-vdW": -5.02, "spread": "0.59 eV (11%)"}, "reaction_energy_eV": {"r²SCAN+rVV10": -5.62, "rev-vdW-DF2": -5.02, "optB88-vdW": -5.02, "spread": "0.60 eV (11%)"}, "vibrations": "from the clean face and estimated", "log10_prefactor_per_second_at_400_C": 13.2, "notes_on_the_results": {"doubts": ["By r²SCAN+rVV10 at 400 °C its product mostly falls back, so its rate rests on the assumed further step, and would be higher if that is quicker, as when its parts move apart on the metal or one of them desorbs."]}}, "log10_rate_of_the_fastest_reaction_per_site_per_second": {"r²SCAN+rVV10": [-0.4, -0.3, -0.3], "rev-vdW-DF2": [-0.8, -0.6, -0.5], "optB88-vdW": [-1.3, -1.0, -0.8], "spread": [0.9, 0.7, 0.5]}}}, "comparison": {"about": "These are calculated steps on ideal slabs, and no forecast of whether or where a film grows, even where the methods agree. A rule that we built on such steps called 22 of 50 published cases of selective deposition rightly (44%), where always saying “no selectivity” gets 25. What follows comes from the same states as the rates above. The precursor's uptake is how often an empty site gains it for at least a second. Where the bound molecule stays that long, every collision is assumed to count, less any that a calculated saddle before that state turns back. Otherwise it's the collisions times the chance of its likeliest reaction that leaves its central atom there. It has a range where a product can fall back or carry that atom off, or where the whole molecule, if it ignored its neighbours, would fill most sites but leaves within a second, as the further step that uses that state up takes a second or no time. Where r²SCAN+rVV10 has a by-product leave within that second, its calculated exit is the further step, and gives no range. By our own criterion the inhibitor stays where a lone molecule takes the layer's form within 100 s at 100 Pa, and then can't return to the gas within a second. A form that loses an H to a metal, or an acidic one to a bare metallic nitride's N or a metal's adsorbed O (whose hop to the metal is assumed), stays instead unless it's over 0.2 eV uphill in free energy, with that H adsorbed or gone as H₂ at 0.1 Pa, and always where we lack the H's energy. The layer is then taken to be complete, unless heat removes one of its molecules, or takes one over the top of a scission on a metal (other than a β hydrogen's), within a second, which may only thin it, and the precursor then has no rate. Nor has it where a form that wouldn't last crosses such a top, or loses one of two fragments other than H, sooner than it returns to the gas. Otherwise, where no form stays the surface is taken to be clean, though a few molecules may still break there, and where only another form does, whose layer wasn't calculated, the precursor has no rate. A layer is full by our own cut-off on what a further molecule gains, and a missing molecule's site is as it was before the inhibitor came. Further bonds, cross-links and reactions of a molecule's leftover ligands are left out, and only a few sorts of loss were searched. A form that has given off a by-product is assumed not to return, though on a hydroxylated oxide it might, by taking a neighbouring OH's proton.", "the_inhibitor's_fate": {"Mo(110)": {"note": "These leave out its decomposition, which has no calculated rate.", "r²SCAN+rVV10": ["stays unless it decomposes", "stays unless it decomposes", "stays unless it decomposes"], "rev-vdW-DF2": ["stays unless it decomposes", "stays unless it decomposes", "stays unless it decomposes"], "optB88-vdW": ["stays unless it decomposes", "stays unless it decomposes", "stays unless it decomposes"]}, "chlorinated HfO₂": {"r²SCAN+rVV10": ["reacts too slowly to stay", "reacts too slowly to stay", "reacts too slowly to stay"], "rev-vdW-DF2": ["reacts too slowly to stay", "reacts too slowly to stay", "reacts too slowly to stay"], "optB88-vdW": ["reacts too slowly to stay", "reacts too slowly to stay", "reacts too slowly to stay"], "HSE06-D3(BJ)": ["reacts too slowly to stay", "reacts too slowly to stay", "reacts too slowly to stay"], "ωB97M-V": ["reacts too slowly to stay", "reacts too slowly to stay", "reacts too slowly to stay"]}}, "log10_of_the_precursor's_uptake_on_Mo(110)_over_that_on_chlorinated HfO₂": {"without the inhibitor": {"r²SCAN+rVV10": ["7.5 to 14.1", "6.9 to 14.8", "6.5 to 15.2"], "rev-vdW-DF2": ["8.8 to 15.2", "8.0 to 15.6", "7.4 to 15.9"], "optB88-vdW": ["7.5 to 13.5", "6.9 to 14.3", "6.5 to 14.8"], "spread": [1.7, 1.3, 1.1]}}, "at_400_C": {"the inhibitor": "By r²SCAN+rVV10, on Mo(110) the inhibitor stays unless it decomposes, and on chlorinated HfO₂ it reacts too slowly to stay. On Mo(110) no rate is given for the layer's loss by heat. The film's own surface is like Mo(110), so in this model further doses of the inhibitor would fare on the film as they do there.", "without the inhibitor": "By r²SCAN+rVV10, on Mo(110) the precursor binds by 5.1 eV and stays, and is assumed to be taken up at every collision, which is an upper limit, as any barrier on its way in is left out. On Mo(110) its bound state already has a bond far longer than in the gas, and so is partly reacted. On chlorinated HfO₂ the precursor is taken up by reacting (Cl* + MoO₂Cl₂ → MoO₂Cl₃*, bound by one of its O in the place of that Cl), at under 10^-10 s⁻¹, or at about 10^-3 s⁻¹ if that product, which can fall back, is used up at once. Its calculated uptake is at least tenfold faster on Mo(110) by all 3 methods."}}, "run_times": {"about": "Measured hours of all the calculations that this pair draws on, most of which other records share. A card is a GPU.", "programs": ["dft", "dft", "PET-MAD-S 1.6.0", "simple-dftd3 1.7"], "r²SCAN+rVV10": {"core_hours": 1103.93, "card_hours": 0.94}, "rev-vdW-DF2": {"core_hours": 132.68}, "optB88-vdW": {"core_hours": 132.99}, "HSE06-D3(BJ)": {"core_hours": 50.28}, "ωB97M-V": {"core_hours": 352.59}, "searches, and other runs": {"core_hours": 292.15, "card_hours": 0.15}}}